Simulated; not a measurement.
{"formula": "RaCuTe2O7", "space_group": "Ama2", "property": "altermagnetism and spin splitting", "method": {"name": "r²SCAN+U (U = 3 eV on Cu)", "program": "dft", "known_error": "Its classing of a given order agreed with a second analysis for all 137 antiferromagnets in our tests, so it is as sure as the calculated order and structure."}, "notes": ["In the calculated order, spins are opposed in half of the Cu–Cu pairs at 4.88 Å and in all at 5.52 Å. The real crystal's pattern can be another.", "The values leave out spin–orbit coupling.", "The remaining notes are on the crystal's structure and ground state.", "Nearly all the compounds of Ra from which the hull is built are copies of like elements' compounds, so a missing competing phase is likelier than usual.", "In our tests on ten oxides and oxychlorides of divalent Cu, the gap in r²SCAN with a U missed measured ones by 0.4 eV on average, and was from 1.0 too narrow to 0.4 too wide.", "r²SCAN+U can choose the wrong magnetic order, or give one to a crystal that really has none."], "structure": {"cell": {"a": 5.519, "b": 15.944, "c": 7.265}, "sites": [["Ra", "4b", 0.25, 0.21, 0], ["Cu", "4b", 0.25, 0.1261, 0.4899], ["Te", "4b", 0.25, 0.4244, 0.7412], ["Te", "4b", 0.25, 0.4304, 0.2449], ["O", "4a", 0, 0, 0.1345], ["O", "4b", 0.25, 0.3703, 0.4995], ["O", "4b", 0.25, 0.4819, 0.9736], ["O", "8c", 0.0036, 0.3476, 0.8118], ["O", "8c", 0.0064, 0.1413, 0.6874]], "relaxed_in": "r²SCAN+U (U = 3 eV on Cu)", "starting_structure": "a guess, made by putting other elements into another crystal's structure, with its cell estimated from like compounds, by learned potentials and a fit to DFT's volumes"}, "values": {"is_altermagnet": false, "largest_spin_moment_within_a_sphere_μB": 0.71, "best_other_order_less_best_altermagnet_meV_per_magnetic_atom": -12}, "ground_state": {"method": "r²SCAN+U", "program": "dft", "energy_above_hull_meV_per_atom": 0, "magnetic_order": "antiferromagnetic"}, "notes_on_the_results": {"notes": ["It isn't an altermagnet, since a translation takes one spin's atoms to the other's, which makes the two spins' bands the same at every k-point. Of the orders that were searched, the best altermagnet lies 12 meV per Cu higher. That compares the best order of each sort on the structure and k-points of the search's rougher runs, and so leaves out what each gains by relaxing."]}}